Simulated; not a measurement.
{"material": "amorphous Nd₂O₃ on monolayer MoSe₂", "family": "amorphous insulators on monolayer channels", "design": {"channel": "MoSe2", "host": "Nd", "guest": null, "share": 0.4, "nitrogen": 0}, "what": "one periodic stack of amorphous Nd₂O₃ and monolayer MoSe₂, with two interfaces", "formula": "Mo12Nd44H8O70Se24", "method": "A stack is periodic, with one perfect trigonal prismatic sheet of 12 formula units between the two faces of a film of the insulator. The film was melted and quenched alone by the learned potential PET-MAD, with every mass set to 25 u, and four hydrogens on each face, which extra anions balance (two H₂O in an oxide). Restraints kept it within 21 Å, the anions apart, and each hydrogen on an anion near its face. That potential, with D3's dispersion, laid the sheet on the film and set the stack's height. Then r²SCAN+rVV10 relaxed its atoms for up to about eight steps at Γ, and r²SCAN at one other k-point lined up the sheet and the film's middle by the potentials at their atoms. The insulator's edges are medians over 6 cells of the glass alone, which PET-MAD quenched and r²SCAN relaxed. They are from PBE0 with 1/ε∞ of exact exchange, in one snapshot of PET-MAD's zero-point and 300 K vibrations. The sheet is cut from the 2H crystal, as r²SCAN+rVV10 relaxes that. Its edges are the free sheet's in HSE06, each moved as spin–orbit coupling moves r²SCAN's. The code is our DFT code, but for the crystal, the spin–orbit shifts and the glass's ε∞, which are VASP's.", "check_against_measurements": {"summary": "This method failed its check, against 20 barriers for holes by photoemission on MoS₂ and WS₂ of one or more layers. A change of insulator was 1.31 eV off (root mean square), where 0.5 was allowed and predicting no change gives 1.28. The values were 1.0 eV off, and the worst, one each of TiO₂ and ZnO, 2.5 eV. Three changes of channel on silica were 0.95 eV off, against 0.57. Six conduction edges by internal photoemission were from 0.4 eV too low to 1.4 eV too high. These figures are from before hydrogen was tethered to the anions in the melt. The channel's gap, which the barrier for electrons subtracts, is unchecked, as are the density, the permittivity and the bonds.", "properties": {}}, "known_limit": "Where our DFT code holds a lanthanide's 4f shell in the core, it uses pslibrary's PAW files with an added f projector. That projector was set by agreement with VASP, so a repeat in VASP isn't wholly independent.", "caveats": ["The barriers rest on the dipoles of the film's faces, which the potential and the assumed amount of hydrogen set, and the standard errors leave that out. The potential feels no long-range field, and nothing keeps a film unpolarised. So a stack's barriers are for the film's middle, between faces whose own can differ by 2 eV. An insulator that is grown on a sheet may meet it quite differently, and its screening of the sheet's gap isn't included.", "A stack has a gap if r²SCAN gives it over 0.3 eV at its one k-point. The others are averaged in, and the mean is unsound if they are the majority.", "The learned potential treated Nd as La. DFT has Nd with its 4f shell in the core, so the edges leave out any 4f levels.", "By our own rule, a cell is partly crystallised if its cations' strongest Bragg peak is over half a perfect crystal's. Glassy ones have 0.15 to 0.4 of it, and some lie between.", "The hybrid's gaps of these glasses can miss those of real films by about 2 eV either way. Silica's is 9.9 eV against a measured 8.9 (Afanas'ev and Stesmans, 2000).", "The quick quench leaves defects in some films, such as molecules of water, or silicon with under four anions."], "caution": "Some of these results are doubtful; see the notes after them.", "this_stack": {"electron_barrier_ev": 3.342, "hole_barrier_ev": -0.188, "r2scan_gap_at_one_k_point_ev": 0.703}, "mean_of_all_stacks": {"electron_barrier_ev": 3.216, "hole_barrier_ev": -0.063, "percent_with_a_gap": 87.5}, "partly_crystallised": false, "strongest_bragg_peak_of_the_cations": 0.452, "closest_pair_across_without_hydrogen": {"atoms": "Se–O", "angstrom": 3.27}, "hydrogens_on_no_anion": 0, "oxygens_with_two_or_more_hydrogens": 0, "quench_ps": 14.7, "structure_from_learned_potential": {"lattice_angstrom": [[11.46, 0.0, 0.0], [-5.73, 9.924, 0.0], [0.0, 0.0, 25.823]], "sites_fractional": [["Mo", 0.1858, 0.6754, 0.0511], ["Se", 0.8545, 0.3437, 0.9852], ["Se", 0.8523, 0.3413, 0.1139], ["Mo", 0.3503, 0.0069, 0.0498], ["Se", 0.0199, 0.6771, 0.9873], ["Se", 0.0191, 0.6738, 0.1157], ["Mo", 0.1852, 0.176, 0.0511], ["Se", 0.8563, 0.8442, 0.9896], ["Se", 0.8522, 0.8442, 0.1149], ["Mo", 0.3527, 0.5083, 0.0512], ["Se", 0.0194, 0.1756, 0.9864], ["Se", 0.0191, 0.1765, 0.1156], ["Mo", 0.5196, 0.8424, 0.0503], ["Se", 0.1855, 0.5081, 0.9876], ["Se", 0.1855, 0.508, 0.115], ["Mo", 0.5191, 0.3437, 0.0492], ["Se", 0.1838, 0.0093, 0.9874], ["Se", 0.1882, 0.0111, 0.1152], ["Mo", 0.6854, 0.6754, 0.0512], ["Se", 0.3502, 0.3414, 0.9862], ["Se", 0.3539, 0.342, 0.1145], ["Mo", 0.8528, 0.0113, 0.0511], ["Se", 0.5184, 0.6744, 0.987], ["Se", 0.5189, 0.6763, 0.1151], ["Mo", 0.6897, 0.1755, 0.0488], ["Se", 0.3511, 0.8411, 0.9865], ["Se", 0.3532, 0.8425, 0.1144], ["Mo", 0.8532, 0.5084, 0.0503], ["Se", 0.519, 0.1746, 0.9856], ["Se", 0.5219, 0.1748, 0.1102], ["Mo", 0.0213, 0.8427, 0.0524], ["Se", 0.6876, 0.5111, 0.9861], ["Se", 0.6852, 0.5068, 0.114], ["Mo", 0.0185, 0.3414, 0.0505], ["Se", 0.6863, 0.0069, 0.9853], ["Se", 0.6853, 0.0099, 0.1149], ["O", 0.729, 0.7893, 0.8783], ["Nd", 0.3721, 0.8271, 0.7215], ["Nd", 0.0676, 0.6388, 0.6169], ["Nd", 0.3643, 0.1312, 0.8217], ["O", 0.1593, 0.9784, 0.5238], ["O", 0.8432, 0.2958, 0.4882], ["O", 0.8773, 0.8446, 0.5559], ["Nd", 0.7336, 0.3072, 0.579], ["O", 0.3286, 0.7925, 0.3473], ["O", 0.3183, 0.135, 0.603], ["O", 0.6388, 0.2553, 0.663], ["Nd", 0.3973, 0.3506, 0.5664], ["Nd", 0.2366, 0.9294, 0.3203], ["O", 0.9341, 0.7239, 0.8346], ["O", 0.7341, 0.9718, 0.4791], ["Nd", 0.2657, 0.4503, 0.8603], ["Nd", 0.8725, 0.014, 0.4079], ["O", 0.1371, 0.527, 0.4029], ["O", 0.9638, 0.3935, 0.5902], ["O", 0.5753, 0.4285, 0.2561], ["Nd", 0.6275, 0.7325, 0.4789], ["O", 0.1872, 0.9507, 0.865], ["O", 0.1427, 0.8731, 0.413], ["O", 0.4796, 0.3332, 0.7564], ["O", 0.4391, 0.7002, 0.4329], ["Nd", 0.419, 0.4928, 0.7318], ["O", 0.8421, 0.5659, 0.5654], ["Nd", 0.6973, 0.1486, 0.7304], ["O", 0.533, 0.4686, 0.6458], ["O", 0.9354, 0.5941, 0.6944], ["Nd", 0.065, 0.9957, 0.6044], ["Nd", 0.5164, 0.7538, 0.3401], ["Nd", 0.0206, 0.8187, 0.7318], ["O", 0.1731, 0.1968, 0.8428], ["O", 0.2434, 0.4415, 0.5748], ["O", 0.3425, 0.5275, 0.3279], ["O", 0.6417, 0.2925, 0.4126], ["Nd", 0.7257, 0.6629, 0.605], ["O", 0.4857, 0.7016, 0.6923], ["O", 0.2948, 0.9526, 0.2306], ["O", 0.519, 0.346, 0.8692], ["Nd", 0.0932, 0.1819, 0.7608], ["O", 0.6906, 0.6336, 0.751], ["Nd", 0.539, 0.3558, 0.35], ["Nd", 0.9879, 0.7624, 0.5011], ["O", 0.8798, 0.8491, 0.6658], ["O", 0.4534, 0.0507, 0.7408], ["O", 0.7451, 0.11, 0.3808], ["Nd", 0.7029, 0.4562, 0.7089], ["O", 0.2374, 0.2789, 0.6854], ["Nd", 0.0787, 0.328, 0.6463], ["O", 0.9944, 0.1562, 0.5761], ["O", 0.0393, 0.9758, 0.3246], ["O", 0.17, 0.7342, 0.771], ["O", 0.1317, 0.8588, 0.6485], ["O", 0.5827, 0.9061, 0.7739], ["O", 0.2671, 0.2347, 0.2432], ["O", 0.7743, 0.5037, 0.3377], ["Nd", 0.3108, 0.4409, 0.4167], ["Nd", 0.1626, 0.5745, 0.3141], ["Nd", 0.5319, 0.8174, 0.8543], ["O", 0.0542, 0.6999, 0.303], ["O", 0.2122, 0.4308, 0.7767], ["Nd", 0.128, 0.2063, 0.3174], ["O", 0.6363, 0.9058, 0.2735], ["Nd", 0.7513, 0.9939, 0.5791], ["Nd", 0.0239, 0.4845, 0.7556], ["O", 0.5967, 0.7705, 0.5719], ["Nd", 0.2583, 0.7506, 0.4414], ["O", 0.6109, 0.0753, 0.5561], ["O", 0.9493, 0.2641, 0.7243], ["Nd", 0.3789, 0.1692, 0.6889], ["O", 0.9421, 0.3905, 0.307], ["O", 0.687, 0.2696, 0.2354], ["Nd", 0.834, 0.8958, 0.2656], ["O", 0.5838, 0.5477, 0.5313], ["Nd", 0.0549, 0.3192, 0.515], ["O", 0.8197, 0.6936, 0.2273], ["Nd", 0.6273, 0.105, 0.461], ["Nd", 0.6821, 0.4594, 0.4747], ["Nd", 0.3612, 0.9719, 0.5645], ["O", 0.9172, 0.9547, 0.7801], ["Nd", 0.8317, 0.496, 0.2563], ["Nd", 0.892, 0.3816, 0.3981], ["Nd", 0.6828, 0.5734, 0.8354], ["O", 0.8445, 0.7963, 0.4451], ["O", 0.7286, 0.0193, 0.6673], ["O", 0.0486, 0.2344, 0.407], ["Nd", 0.1543, 0.7385, 0.86], ["O", 0.1989, 0.0469, 0.7491], ["O", 0.5429, 0.2737, 0.5237], ["O", 0.3176, 0.6749, 0.8708], ["O", 0.3635, 0.8344, 0.6304], ["O", 0.9101, 0.5814, 0.4375], ["O", 0.449, 0.9812, 0.8605], ["O", 0.547, 0.5074, 0.4183], ["O", 0.2604, 0.2923, 0.4888], ["O", 0.9198, 0.1192, 0.2786], ["O", 0.0481, 0.4772, 0.8529], ["O", 0.1762, 0.5568, 0.6721], ["O", 0.4511, 0.135, 0.3092], ["O", 0.1871, 0.7331, 0.5322], ["Nd", 0.3888, 0.6575, 0.61], ["Nd", 0.7299, 0.1374, 0.2907], ["Nd", 0.9068, 0.7235, 0.3689], ["O", 0.3062, 0.2428, 0.3776], ["O", 0.7847, 0.369, 0.7679], ["Nd", 0.2725, 0.0999, 0.4525], ["Nd", 0.9881, 0.9416, 0.8622], ["O", 0.394, 0.9822, 0.47], ["O", 0.4829, 0.5853, 0.8249], ["O", 0.7484, 0.8124, 0.3475], ["Nd", 0.7203, 0.85, 0.7229], ["Nd", 0.458, 0.1932, 0.2261], ["H", 0.2476, 0.2683, 0.212], ["H", 0.7587, 0.6605, 0.1982], ["H", 0.2352, 0.8941, 0.2042], ["H", 0.5399, 0.4877, 0.2502], ["H", 0.7207, 0.7743, 0.9153], ["H", 0.9649, 0.4179, 0.8704], ["H", 0.5277, 0.3304, 0.9052], ["H", 0.4355, 0.9907, 0.8968]]}, "structure_after_r2scan": {"lattice_angstrom": [[11.46, 0.0, 0.0], [-5.73, 9.924, 0.0], [0.0, 0.0, 25.823]], "sites_fractional": [["Mo", 0.2164, 0.6939, 0.0503], ["Se", 0.8824, 0.361, 0.9861], ["Se", 0.8817, 0.3613, 0.1153], ["Mo", 0.3815, 0.0269, 0.0501], ["Se", 0.0499, 0.6948, 0.9861], ["Se", 0.0494, 0.6941, 0.1149], ["Mo", 0.2158, 0.1947, 0.0505], ["Se", 0.8851, 0.8629, 0.987], ["Se", 0.8827, 0.8612, 0.1151], ["Mo", 0.3814, 0.5265, 0.0509], ["Se", 0.0488, 0.1947, 0.9862], ["Se", 0.0492, 0.1943, 0.1154], ["Mo", 0.5493, 0.8618, 0.0507], ["Se", 0.2147, 0.5261, 0.9863], ["Se", 0.2156, 0.5275, 0.1153], ["Mo", 0.5488, 0.3617, 0.0497], ["Se", 0.216, 0.0286, 0.9856], ["Se", 0.2165, 0.029, 0.115], ["Mo", 0.7159, 0.6942, 0.0505], ["Se", 0.3812, 0.3608, 0.9855], ["Se", 0.3829, 0.3608, 0.115], ["Mo", 0.8824, 0.0285, 0.0509], ["Se", 0.5469, 0.6933, 0.9868], ["Se", 0.5491, 0.6943, 0.1151], ["Mo", 0.7164, 0.1943, 0.0505], ["Se", 0.382, 0.8602, 0.9859], ["Se", 0.3825, 0.8609, 0.1149], ["Mo", 0.8818, 0.5276, 0.0503], ["Se", 0.5492, 0.1937, 0.9858], ["Se", 0.5491, 0.1944, 0.1138], ["Mo", 0.0509, 0.8621, 0.0507], ["Se", 0.7159, 0.5284, 0.9855], ["Se", 0.7146, 0.5272, 0.1148], ["Mo", 0.0484, 0.3608, 0.0511], ["Se", 0.716, 0.0279, 0.986], ["Se", 0.7157, 0.028, 0.1155], ["O", 0.7174, 0.8078, 0.8755], ["Nd", 0.3616, 0.8246, 0.7165], ["Nd", 0.0646, 0.639, 0.6139], ["Nd", 0.3719, 0.124, 0.8133], ["O", 0.1513, 0.9761, 0.5233], ["O", 0.8432, 0.2882, 0.488], ["O", 0.8719, 0.8448, 0.5541], ["Nd", 0.7326, 0.3077, 0.5791], ["O", 0.3165, 0.7735, 0.3521], ["O", 0.3124, 0.1361, 0.601], ["O", 0.6326, 0.2589, 0.6616], ["Nd", 0.3982, 0.3515, 0.5654], ["Nd", 0.2225, 0.8946, 0.3183], ["O", 0.9088, 0.7156, 0.842], ["O", 0.7225, 0.9685, 0.4825], ["Nd", 0.2291, 0.4511, 0.8535], ["Nd", 0.8511, 0.001, 0.4105], ["O", 0.1329, 0.5037, 0.4142], ["O", 0.9692, 0.403, 0.5869], ["O", 0.5371, 0.4106, 0.2618], ["Nd", 0.6239, 0.7328, 0.4823], ["O", 0.18, 0.9545, 0.8616], ["O", 0.1337, 0.8609, 0.4117], ["O", 0.4712, 0.3269, 0.7549], ["O", 0.4392, 0.7013, 0.4354], ["Nd", 0.4112, 0.4882, 0.7317], ["O", 0.8412, 0.5686, 0.5625], ["Nd", 0.6868, 0.1465, 0.7245], ["O", 0.5287, 0.4743, 0.6471], ["O", 0.9202, 0.5947, 0.689], ["Nd", 0.0583, 0.998, 0.5993], ["Nd", 0.5089, 0.7489, 0.3445], ["Nd", 0.0147, 0.825, 0.7226], ["O", 0.1161, 0.2002, 0.8449], ["O", 0.2476, 0.4461, 0.5757], ["O", 0.3503, 0.5308, 0.3292], ["O", 0.6386, 0.2909, 0.4172], ["Nd", 0.725, 0.6614, 0.6032], ["O", 0.4704, 0.6964, 0.6948], ["O", 0.2936, 0.9455, 0.2285], ["O", 0.5369, 0.3435, 0.8643], ["Nd", 0.0816, 0.1833, 0.7577], ["O", 0.6694, 0.6256, 0.7524], ["Nd", 0.5384, 0.3481, 0.3533], ["Nd", 0.9815, 0.7609, 0.5018], ["O", 0.866, 0.8446, 0.6633], ["O", 0.4437, 0.051, 0.7392], ["O", 0.7361, 0.1084, 0.383], ["Nd", 0.6924, 0.4525, 0.7105], ["O", 0.2336, 0.2825, 0.6859], ["Nd", 0.082, 0.3346, 0.6436], ["O", 0.9879, 0.1574, 0.5786], ["O", 0.0316, 0.9358, 0.3207], ["O", 0.1573, 0.7346, 0.7646], ["O", 0.1294, 0.8674, 0.6469], ["O", 0.5718, 0.9051, 0.7717], ["O", 0.2575, 0.2171, 0.2394], ["O", 0.7746, 0.5006, 0.3426], ["Nd", 0.3197, 0.4364, 0.4191], ["Nd", 0.1586, 0.548, 0.3267], ["Nd", 0.5089, 0.8085, 0.8493], ["O", 0.0547, 0.6708, 0.2987], ["O", 0.1994, 0.4322, 0.7705], ["Nd", 0.1308, 0.1649, 0.3211], ["O", 0.6359, 0.9033, 0.2773], ["Nd", 0.745, 0.9925, 0.5789], ["Nd", 0.0142, 0.4844, 0.7461], ["O", 0.5962, 0.769, 0.5738], ["Nd", 0.2571, 0.7489, 0.4443], ["O", 0.6067, 0.0766, 0.5579], ["O", 0.9435, 0.2596, 0.717], ["Nd", 0.3665, 0.1705, 0.6868], ["O", 0.935, 0.3736, 0.3143], ["O", 0.6809, 0.2654, 0.247], ["Nd", 0.8214, 0.8782, 0.2709], ["O", 0.5791, 0.5481, 0.5317], ["Nd", 0.0559, 0.3241, 0.517], ["O", 0.8012, 0.6713, 0.2326], ["Nd", 0.6223, 0.1052, 0.465], ["Nd", 0.6797, 0.465, 0.4761], ["Nd", 0.3509, 0.9708, 0.5633], ["O", 0.9103, 0.9501, 0.7733], ["Nd", 0.8477, 0.494, 0.2658], ["Nd", 0.8769, 0.3829, 0.403], ["Nd", 0.6652, 0.5788, 0.8358], ["O", 0.8344, 0.7889, 0.4467], ["O", 0.7092, 0.0074, 0.6667], ["O", 0.0554, 0.1818, 0.4035], ["Nd", 0.1257, 0.7339, 0.8504], ["O", 0.194, 0.0535, 0.7492], ["O", 0.5548, 0.2855, 0.5283], ["O", 0.2918, 0.6792, 0.8743], ["O", 0.3501, 0.8261, 0.6274], ["O", 0.9057, 0.5807, 0.4403], ["O", 0.4491, 0.9858, 0.8597], ["O", 0.5499, 0.5081, 0.418], ["O", 0.2585, 0.291, 0.4906], ["O", 0.9289, 0.1054, 0.2796], ["O", 0.0278, 0.4824, 0.8435], ["O", 0.1664, 0.5585, 0.6703], ["O", 0.4109, 0.1209, 0.3149], ["O", 0.178, 0.7365, 0.5315], ["Nd", 0.3909, 0.6563, 0.6118], ["Nd", 0.752, 0.1392, 0.2948], ["Nd", 0.8986, 0.7214, 0.3732], ["O", 0.3166, 0.2512, 0.381], ["O", 0.7823, 0.3629, 0.7636], ["Nd", 0.2529, 0.0891, 0.4494], ["Nd", 0.978, 0.9476, 0.8546], ["O", 0.3864, 0.9847, 0.4709], ["O", 0.4583, 0.5795, 0.828], ["O", 0.7443, 0.8089, 0.352], ["Nd", 0.7069, 0.8449, 0.7204], ["Nd", 0.4504, 0.1824, 0.2349], ["H", 0.1972, 0.2004, 0.2104], ["H", 0.7063, 0.6103, 0.2257], ["H", 0.2332, 0.8737, 0.2062], ["H", 0.4678, 0.4361, 0.2609], ["H", 0.7151, 0.7912, 0.9122], ["H", 0.9341, 0.416, 0.8484], ["H", 0.57, 0.3152, 0.8934], ["H", 0.3854, 0.9623, 0.8877]]}, "definitions": "The barrier for holes is the channel's valence edge less the insulator's, and that for electrons is the insulator's conduction edge less the channel's. By our own rule, the glass's valence edge passes over one filled level for every 20 anions, which in oxides usually puts it 0.2 to 0.7 eV under the highest, and with nitrogen can put it further. Its conduction edge passes over up to as many empty levels that are spread over fewer than ten atoms.", "notes_on_the_results": {"caveats": ["Half or more of this design's stacks partly crystallised, so its mean barriers aren't those of a wholly amorphous insulator."]}, "run_times": ["r²SCAN and HSE06 on the channel in our DFT code, 2 runs (3 to 12 atoms): 10 to 58 s each on 16 vCPUs (AMD EPYC).", "melt, quench and vibrations of the glass with PET-MAD, 6 runs (95 atoms): 1,860 to 2,078 s each on 4 vCPUs (AMD EPYC).", "r²SCAN relaxation of the glass in our DFT code, 6 runs (95 atoms): 143 to 691 s each on 16 vCPUs (AMD EPYC, Intel Xeon).", "levels of the glass in our DFT code, once with HSE06 and twice with dielectric-dependent PBE0, 6 runs (95 atoms): 255 to 420 s each on 16 vCPUs (AMD EPYC, Intel Xeon).", "melt and quench of the film with PET-MAD, 16 runs (122 atoms): 848 to 1,740 s each on 4 vCPUs (AMD EPYC, Intel Xeon).", "relaxation of the sheet on the film with PET-MAD and D3, 16 runs (158 atoms): 372 to 625 s each on 4 vCPUs (AMD EPYC).", "r²SCAN+rVV10 relaxation of the stack in our DFT code, 16 runs (158 atoms): 96 to 203 s each on 16 vCPUs (AMD EPYC, Intel Xeon)."]}